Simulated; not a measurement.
{"formula": "Li2Cr2O7·2H2O", "space_group": "C2/c", "property": "refractive index and optical absorption", "method": {"name": "r²SCAN by independent particles, moved to HSE06's gap, without excitons, local fields, phonons or spin–orbit coupling", "program": "dft", "known_error": "In our tests on 54 crystals with direct gaps over 1.2 eV, it missed the refractive index measured below the gap by 3% on average, while Abbe numbers were about a quarter too high, and absorption near the edge was often only half the measured."}, "notes": ["The chromate ion also absorbs light below this gap, by an excitation within the ion, so the gap is no edge of absorption. The onsets and the Abbe number are then too high, and the index too low.", "The onsets share the error of HSE06's gap. We have no test on chromates, and in our tests on 35 oxides of other early transition metals with wide gaps, HSE06 lay 1.0 eV above the measured edge of absorption on average.", "The remaining notes are on the crystal's structure and ground state.", "In a chromate or an alkali metal's vanadate, the gap in r²SCAN can be too wide, as four were by 15 to 23% in our tests."], "caution": "The crystal's structure or ground state is in some doubt; see the notes after the results.", "structure": {"cell": {"a": 7.443, "b": 7.714, "c": 12.672, "beta": 95.91}, "sites": [["Li", "4c", 0.25, 0.25, 0], ["Li", "4e", 0, 0.7333, 0.25], ["Cr", "8f", 0.1283, 0.366, 0.3602], ["O", "4e", 0, 0.4645, 0.25], ["O", "8f", 0.0053, 0.298, 0.0584], ["O", "8f", 0.1027, 0.1164, 0.8697], ["O", "8f", 0.2456, 0.208, 0.3192], ["O", "8f", 0.2388, 0.0125, 0.0861], ["H", "8f", 0.0025, 0.0671, 0.6013], ["H", "8f", 0.1706, 0.0143, 0.8513]], "relaxed_in": "r²SCAN", "starting_structure": "a calculated one from the Materials Project"}, "values": {"refractive_index_at_long_wavelengths": 1.91, "electronic_permittivity": 3.65, "refractive_index_at_589_nm": 1.98, "refractive_index_at_589_nm_by_polarisation": {"at 33° from c": 1.88, "along b": 1.99, "at 27° from a": 2.06}, "birefringence_at_long_wavelengths": 0.167, "birefringence_at_589_nm": 0.179, "abbe_number": 18, "onset_of_direct_absorption_at_1_per_μm_eV": 4.25, "onset_above_band_gap_eV": 0.14, "onset_of_direct_absorption_at_10_per_μm_eV": 4.39, "direct_absorption_at_589_nm_per_μm": 0, "efficiency_of_an_ideal_solar_cell_0.5_μm_thick_by_direct_absorption_percent": 0.0}, "ground_state": {"method": "r²SCAN", "program": "dft", "energy_above_hull_meV_per_atom": 0, "magnetic_order": "none"}, "notes_on_the_results": {"notes": ["Every transition is moved up by 1.22 eV, which makes the least direct gap 4.22 eV, as in HSE06. The band gap in HSE06 is 4.10 eV, and without phonons nothing is absorbed between the two.", "The transition across r²SCAN's least direct gap, at Γ, is weak: its Kane energy 2|p|²/m is 0.05 eV, as a mean over polarisations. The first transition at that point whose mean Kane energy is 1 eV or more lies 2.86 eV higher.", "Some polarisation reaches 1 per μm at 4.23 eV, and at 4.32 eV all of them do, a spread of 0.09 eV. The first polarisation lies along b and the last at 16° from c, 90° apart.", "Up to 11 eV, the mean ε₂, smoothed, has 6 peaks, of which the lowest in energy and the most prominent are 5.0 at 4.8 eV, 3.3 at 5.8 eV, 5.0 at 7.0 eV and 3.7 at 8.5 eV.", "The remaining notes are on the crystal's structure and ground state.", "Learned potentials relaxed some other structures of this formula and put them higher, and DFT didn't calculate them, so one may still be lower."]}, "run_times": {"this_property": ["HSE06 single point with band energies (34 atoms, 30 k-points, bands at 4 k-points): 48 s on 16 vCPUs (AMD EPYC).", "r²SCAN single point with independent-particle optics, 2 runs (34 atoms, 48 k-points): 13 s (1 k-point for the optics, 69 empty bands) and 3.3 min (106 empty bands) on 16 vCPUs (AMD EPYC).", "Together these used 69 vCPU-minutes."]}}